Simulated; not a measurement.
{"formula": "Hf5ZrAl3", "space_group": "P6_3/mcm", "property": "Bader charges", "method": {"name": "r²SCAN, with Bader's analysis of the density", "program": "our DFT code", "known_error": "In our tests on over 100 crystals, our DFT code's and VASP's mean charges of an element differed by 0.01 e in the median, and by about 0.3 e at most, in perchlorates, where our DFT code's match a calculation with all the electrons."}, "notes": ["Sites are numbered by element in the order of the structure's list, and are given only where an element's atoms differ by 0.05 e or more.", "A Bader charge is not an oxidation state: in a salt it's usually smaller, and in an alloy it also counts how the atoms share the space.", "Our own script averages the atoms' charges, and gives any maximum of the density on a bond between two like atoms of a non-metal or metalloid to those atoms.", "Electrons between the atoms, as in an electride, count as an atom's unless the density has a maximum there.", "The values leave out spin–orbit coupling."], "structure": {"cell": {"a": 8.366, "c": 5.898}, "sites": [["Hf", "4d", "1/3", "2/3", 0], ["Hf", "6g", 0.333, 0, 0.25], ["Zr", "2b", 0, 0, 0], ["Al", "6g", 0.665, 0, 0.25]], "relaxed_in": "r²SCAN", "starting_structure": "a calculated one from the Alexandria database"}, "values": {"mean_charges_e": {"Hf": 0.51, "Zr": 0.72, "Al": -1.09}, "charges_of_unlike_sites_e": {"Hf1": 0.59, "Hf2": 0.45}, "mean_basin_volumes_Å3": {"Hf": 19.2, "Zr": 17.9, "Al": 21.6}}, "ground_state": {"method": "r²SCAN", "program": "our DFT code", "energy_above_hull_meV_per_atom": 44, "magnetic_order": "none"}, "run_times": {"this_property": ["Our DFT code, r²SCAN single point with Bader charges (18 atoms, 324 k-points): 14 s on 16 vCPUs (AMD EPYC)."]}}